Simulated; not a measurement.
{"formula": "Fe2PaVO8", "space_group": "I-4m2", "property": "Bader charges", "method": {"name": "r²SCAN+U (U = 2.5 eV on Fe and 1 eV on V), with Bader's analysis of the density", "program": "our DFT code", "known_error": "In our tests on over 100 crystals, our DFT code's and VASP's mean charges of an element differed by 0.01 e in the median, and by about 0.3 e at most, in perchlorates, where our DFT code's match a calculation with all the electrons."}, "notes": ["Sites are numbered by element in the order of the structure's list, and are given only where an element's atoms differ by 0.05 e or more.", "A Bader charge is not an oxidation state: in a salt it's usually smaller, and in an alloy it also counts how the atoms share the space.", "Our own script averages the atoms' charges, and gives any maximum of the density on a bond between two like atoms of a non-metal or metalloid to those atoms.", "The values leave out spin–orbit coupling.", "The remaining notes are on the crystal's structure and ground state.", "Few compounds of Pa have been made, so a missing competing phase is likelier than usual.", "In our tests on oxides, the gap in r²SCAN with a U missed measured ones by 0.5 eV on average, and was about as often too wide as too narrow.", "With spin–orbit coupling a gap in r²SCAN+U is usually too narrow, so it needn't be nearer the real one than the gap without.", "r²SCAN+U can choose the wrong magnetic order, or give one to a crystal that really has none."], "caution": "The crystal's structure or ground state is in some doubt; see the notes after the results.", "values": {"mean_charges_e": {"Fe": 1.84, "Pa": 3.02, "V": 2.39, "O": -1.14}, "charges_of_unlike_sites_e": {"O1": -1.11, "O2": -1.16}, "mean_basin_volumes_Å3": {"Fe": 9.7, "Pa": 14.8, "V": 6.7, "O": 12.9}}, "structure": {"cell": {"a": 6.535, "c": 6.734}, "sites": [["Fe", "2a", 0, 0, 0], ["Fe", "2c", 0, 0.5, 0.25], ["Pa", "2b", 0, 0, 0.5], ["V", "2d", 0, 0.5, 0.75], ["O", "8i", 0.2213, 0, 0.181], ["O", "8i", 0.314, 0, 0.5463]], "relaxed_in": "r²SCAN+U (U = 2.5 eV on Fe and 1 eV on V)", "starting_structure": "a calculated one from the Alexandria database"}, "ground_state": {"method": "r²SCAN+U", "program": "our DFT code", "energy_above_hull_meV_per_atom": 305, "magnetic_order": "antiferromagnetic"}, "notes_on_the_results": {"notes": ["The remaining notes are on the crystal's structure and ground state.", "The ground state's band edges weren't searched for again with spin–orbit coupling, so its gap with that may be too wide."]}, "run_times": {"this_property": ["Our DFT code, r²SCAN+U single point with Bader charges (48 atoms, 4×4×4 k-mesh, spin-polarised): 2.6 min on 16 vCPUs (Intel Xeon)."]}}